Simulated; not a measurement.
{"formula": "Sm2BiO2", "space_group": "I4/mmm", "property": "electric field gradients and quadrupole couplings", "method": {"name": "r²SCAN", "program": "our DFT code", "known_error": "In our tests on 74 crystals, 83 quadrupole couplings of various elements lay typically 10% from the measured ones, and within 25% four times in five, though small ones can be far off."}, "notes": ["The gradients are for atoms at rest. Vzz is the tensor's principal value of largest size. A coupling is the size of eQVzz/h, for the isotope's tabulated quadrupole moment Q (Stone, IAEA, INDC(NDS)-0833, 2021, and for Bi arXiv:2503.19488). The gradients are calculated with harder PAW data than usual, which can change the gradients at elements other than Bi by about a tenth.", "Spin–orbit coupling is left out, which can move the gradients at and beside Bi. In our tests it moved some heavy elements' by next to nothing, and Bi's in Bi₂Se₃ by over half.", "In our tests on five metals of lanthanides with 4f in the core, each relaxed in both codes, our DFT code's and VASP's gradients at atoms other than the lanthanide and Pt differed by up to a quarter, and small ones and their asymmetries by more.", "Any hyperfine field from the 4f moments of Sm is left out.", "The remaining notes are on the crystal's structure and ground state.", "Sm is calculated as trivalent, with its 4f electrons held in the core, so their moment and levels are left out. Its PAW file is pslibrary's, regenerated with an added f projector that was set by agreement with VASP.", "The ground state's values with spin–orbit coupling are our DFT code's without it, plus the changes that VASP finds in r²SCAN, since our DFT code can't add it with our PAW files that hold 4f electrons in the core."], "caution": "Some of these results are doubtful; see the notes after them.", "structure": {"cell": {"a": 3.95, "c": 13.775}, "sites": [["Sm", "4e", 0, 0, 0.3337], ["Bi", "2a", 0, 0, 0], ["O", "4d", 0, 0.5, 0.25]], "relaxed_in": "r²SCAN", "starting_structure": "a calculated one from the Materials Project"}, "values": {"sites": {"Sm": {"Vzz_1e21_V_per_m2": null}, "Bi": {"Vzz_1e21_V_per_m2": -82.1, "asymmetry": 0.0, "Vzz_axis": "along c", "isotope": "209Bi", "quadrupole_coupling_size_MHz": 838, "highest_NQR_line_MHz": 140}, "O": {"Vzz_1e21_V_per_m2": 0.92, "asymmetry": 0.0, "isotope": "17O", "quadrupole_coupling_size_MHz": 0.568, "highest_NQR_line_MHz": 0.17}}}, "ground_state": {"method": "r²SCAN", "program": "our DFT code", "energy_above_hull_meV_per_atom": 0, "magnetic_order_without_4f_moments": "none"}, "notes_on_the_results": {"notes": ["In 10²¹ V/m², Vzz comes out as +8.02 (asymmetry 0.00) at Sm. That isn't given as a value, since the 4f electrons are frozen as a round shell, which leaves out their own gradient.", "By Löwdin's projections, Bi's p orbital along the axis of Vzz holds 1.48 electrons, and the two across it 1.17 each on average. These counts move charge from anions to cations, so they compare only between sites with like neighbours, and to about 0.03 electron. In our tests such counts followed large changes of a gradient, but not always those of about 10%.", "At O, a coarser mesh of k-points may change the gradient by up to a quarter, or by 0.04 × 10²¹ V/m² where it is small."]}, "run_times": {"this_property": ["Our DFT code, r²SCAN single point with electric field gradients, 2 runs (5 atoms, 800 eV cutoff): 19 s (1,728 k-points) and 37 s (3,888 k-points) on 4 vCPUs (AMD EPYC).", "Our DFT code, r²SCAN single point (5 atoms, 800 k-points): 9 s on 4 vCPUs (AMD EPYC).", "Together these used 4.3 vCPU-minutes."]}}